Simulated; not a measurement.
{"formula": "TiVWCr", "space_group": "F-43m", "property": "orbital make-up of the electronic states", "method": {"name": "r²SCAN, with Löwdin's projections of the states", "program": "our DFT code", "known_error": "In our tests on 61 crystals, our DFT code and VASP agreed within 0.05 eV on a centre and 1 point on a share nine times in ten, but another choice of orbitals often changes a share by 10 to 60% of itself, and typically moves a centre by 0.1 eV, or by 0.3 for an early metal's d and 0.7 for a metal's p."}, "notes": ["Our DFT code projects the states on free atoms' orbitals, made orthogonal by Löwdin's method, and our own script averages over energy, so counts and shares are approximate.", "A shell's centre is the mean energy of the middle 80% of its filled states, over all its element's atoms, and its marks are the means around their 10% and 90% points. Its count includes its share of the bonds, so a formally empty shell has one too.", "Energies are from the Fermi level, and states are counted down to −17 eV. A shell may have gaps between its marks, so its centre is a mean and needn't be a level. Weight in a distant band can pull a mark far out, and the centre too.", "Densities of states are of both spins, and are converged to about 5%, except beside narrow peaks and in dips. Those at the Fermi level are averaged over about 0.1 eV, so beside a steep edge they take in its tail.", "The rest of the states lies in shells that aren't named, such as most elements' outer s, or in no orbital, as between the atoms. Most metals' empty p shells aren't projected on, so their neighbours' counts and shares take in part of that weight.", "These states are calculated without spin–orbit coupling, which would split W 5d.", "The remaining notes are on the crystal's structure and ground state.", "r²SCAN puts the magnetic metals Cr, Fe and Co too low in energy beside many of their compounds, so one that has been made can seem unstable, most of all where that element is among its competing phases.", "r²SCAN can give a metal moments that are too large, or that the real one lacks, and can choose the wrong order."], "caution": "The crystal's structure or ground state is in some doubt; see the notes after the results.", "structure": {"cell": {"a": 6.119}, "sites": [["Ti", "4a", 0, 0, 0], ["V", "4c", 0.25, 0.25, 0.25], ["W", "4b", 0.5, 0.5, 0.5], ["Cr", "4d", 0.75, 0.75, 0.75]], "relaxed_in": "r²SCAN", "starting_structure": "a calculated one from the Alexandria database"}, "values": {"filled_shells": {"Ti 3d": {"electrons_per_atom": 2.9, "centre_eV": -1.66, "lower_mark_eV": -3.6, "upper_mark_eV": -0.3}, "V 3d": {"electrons_per_atom": 3.9, "centre_eV": -1.62, "lower_mark_eV": -3.4, "upper_mark_eV": -0.4}, "W 5d": {"electrons_per_atom": 5.1, "centre_eV": -2.29, "lower_mark_eV": -3.6, "upper_mark_eV": -0.9}, "Cr 3d": {"electrons_per_atom": 5.2, "centre_eV": -1.62, "lower_mark_eV": -3.3, "upper_mark_eV": -0.4}}, "states_at_the_fermi_level_per_eV_per_atom": 0.88, "mean_states_per_eV_per_atom_in_ranges_from_the_fermi_level": {"−1.5 to 0 eV": 1.33, "−0.3 to 0 eV": 0.98, "0 to 0.3 eV": 0.93, "0 to 1.5 eV": 0.66}, "shares_at_the_fermi_level_percent": {"V 3d": 26, "Cr 3d": 24, "Ti 3d": 22, "W 5d": 11, "the rest": 17}, "states_at_the_fermi_level_per_eV_per_atom_of_its_element": {"Ti 3d": 0.77, "V 3d": 0.92, "W 5d": 0.38, "Cr 3d": 0.85}}, "ground_state": {"method": "r²SCAN", "program": "our DFT code", "energy_above_hull_meV_per_atom": 100, "magnetic_order": "antiferromagnetic"}, "notes_on_the_results": {"notes": ["Within 1.5 eV of the Fermi level the density of states, per eV and atom and averaged over about 0.1 eV, is highest (1.58) at −0.55 eV. It stays above half of that from −2.28 to +0.47 eV, which reaches beyond those 1.5 eV. Within 1.5 eV of the Fermi level it is lowest (0.36) at +1.15 eV.", "The remaining notes are on the crystal's structure and ground state.", "In its magnetic order, a distortion strains the crystal by up to 0.9% and shifts atoms by up to 0.02 Å, which is averaged out in the structure that is given."]}, "run_times": {"this_property": ["Our DFT code, r²SCAN single point with density of states (8 atoms, 10×10×10 k-mesh, 18×18×18 k-mesh for the density of states, spin-polarised): 77 s on 16 vCPUs (AMD EPYC)."]}}